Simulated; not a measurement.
{"formula": "C6H12Li2O12S2", "space_group": "P-1", "property": "Seebeck coefficient against doping and temperature", "of": {"carriers": "electrons"}, "method": {"name": "Boltzmann equation at a constant relaxation time, on HSE06's bands with spin–orbit coupling, as our own script fitted them to its levels and r²SCAN's", "program": "The DFT code and BoltzTraP2 26.3.1", "known_error": "In our only tests with gaps over 1 eV in r²SCAN, on three oxides and TiCoSb, whose gaps reach 2.2 eV, it fell short of all 14 measured coefficients, typically by a third."}, "notes": ["BoltzTraP2 interpolated the bands from 62 k-points that symmetry leaves distinct, and misses further points near the edges by about 1 meV.", "Each mass is that of one parabolic band with as many electrons and the same conductivity or Seebeck coefficient.", "The values without an axis are for grains of all orientations side by side. In so low a symmetry the axes are the conductivity's principal ones, which are found anew at each doping and temperature.", "While one sign of carrier conducts, the coefficient depends on how the relaxation time changes with energy, and not on its length. The second set of values has scattering in proportion to the density of states, which in doped crystals missed measurements by more, nearly always falling short, and sometimes had the wrong sign.", "The highest power factor is sought among the dopings of 10¹⁷ to 10²¹ per cm³ that give the coefficient the carriers' own sign, and leave the Fermi level within 0.5 eV of the gap.", "Doping only moves the Fermi level in the static crystal's bands, which is crude at 10²¹ per cm³. Phonon drag and polarons are left out, and whether the crystal can be so doped or so heated isn't calculated.", "The remaining notes are on the crystal's structure and ground state.", "The gap in r²SCAN+rVV10 is typically 20 to 30% too narrow, by our tests."], "caution": "Some of these results are doubtful; see the notes after them.", "values": {"net_doping_per_cm3": [1e+18, 1e+19, 1e+20, 1e+21], "seebeck_coefficient_microvolt_per_K": {"300 K": [-721, -523, -325, -125], "600 K": [-747, -548, -349, -141], "900 K": [-753, -554, -355, -145]}, "seebeck_coefficient_with_scattering_by_density_of_states_microvolt_per_K": {"300 K": [-676, -477, -280, -94], "600 K": [-729, -530, -332, -128], "900 K": [-744, -545, -346, -138]}, "seebeck_coefficient_by_axis_microvolt_per_K": {"best conducting": {"300 K": [-728, -530, -332, -131], "600 K": [-750, -552, -352, -143], "900 K": [-755, -556, -357, -146]}, "second": {"300 K": [-711, -513, -314, -115], "600 K": [-742, -543, -344, -136], "900 K": [-750, -551, -352, -142]}, "third": {"300 K": [-711, -512, -314, -117], "600 K": [-743, -545, -345, -138], "900 K": [-751, -552, -353, -144]}}, "conductivity_over_relaxation_time_1e18_per_ohm_m_s": {"300 K": [0.0026, 0.026, 0.25, 2.0], "600 K": [0.0014, 0.014, 0.14, 1.2], "900 K": [0.00096, 0.0096, 0.094, 0.81]}, "conductivity_over_relaxation_time_by_axis_1e18_per_ohm_m_s": {"best conducting": {"300 K": [0.0045, 0.045, 0.45, 3.8], "600 K": [0.0026, 0.026, 0.26, 2.2], "900 K": [0.0018, 0.018, 0.18, 1.5]}, "second": {"300 K": [0.0026, 0.026, 0.25, 2.0], "600 K": [0.0014, 0.013, 0.13, 1.1], "900 K": [0.0009, 0.009, 0.088, 0.75]}, "third": {"300 K": [0.00053, 0.0052, 0.051, 0.39], "600 K": [0.00027, 0.0027, 0.027, 0.22], "900 K": [0.00018, 0.0018, 0.018, 0.15]}}, "fermi_level_above_the_conduction_band_bottom_eV": {"300 K": [-0.17, -0.11, -0.05, 0.02], "600 K": [-0.39, -0.27, -0.15, -0.02], "900 K": [-0.61, -0.43, -0.25, -0.06]}, "conductivity_mass_in_electron_masses": {"300 K": [11, 11, 11, 14], "600 K": [20, 20, 20, 24], "900 K": [29, 29, 30, 35]}, "seebeck_mass_in_electron_masses": {"300 K": [5.8, 5.8, 5.8, 4.7], "600 K": [3.6, 3.6, 3.5, 2.8], "900 K": [2.5, 2.5, 2.4, 1.9]}, "highest_power_factor_over_relaxation_time_1e10_W_per_m_K2_s": {"300 K": 4.0, "600 K": 2.8, "900 K": 2.0}, "doping_at_that_power_factor_per_cm3": {"300 K": 5e+20, "600 K": 5e+20, "900 K": 5e+20}, "seebeck_coefficient_at_that_power_factor_microvolt_per_K": {"300 K": -192, "600 K": -206, "900 K": -204}, "gap_of_these_bands_eV": 4.3}, "structure": {"cell": {"a": 6.196, "b": 7.092, "c": 8.088, "alpha": 72.7, "beta": 69.34, "gamma": 66.55}, "sites": [["Li", "2i", 0.1975, 0.318, 0.0997], ["H", "2i", 0.0928, 0.0071, 0.3101], ["H", "2i", 0.1787, 0.0953, 0.4203], ["H", "2i", 0.2849, 0.6739, 0.8733], ["H", "2i", 0.3489, 0.6967, 0.0837], ["H", "2i", 0.3609, 0.9042, 0.9478], ["H", "2i", 0.4679, 0.2195, 0.3959], ["C", "2i", 0.3409, 0.3938, 0.6075], ["C", "2i", 0.3581, 0.5504, 0.6691], ["C", "2i", 0.4816, 0.3425, 0.4407], ["O", "2i", 0.1084, 0.5684, 0.2243], ["O", "2i", 0.1454, 0.1112, 0.6552], ["O", "2i", 0.2026, 0.0796, 0.2992], ["O", "2i", 0.1996, 0.1686, 0.9173], ["O", "2i", 0.2183, 0.5919, 0.8348], ["O", "2i", 0.4336, 0.751, 0.9633], ["S", "2i", 0.1301, 0.2664, 0.7476]], "relaxed_in": "r²SCAN+rVV10", "starting_structure": "a measured one from the Crystallography Open Database"}, "ground_state": {"method": "r²SCAN+rVV10", "program": "dft", "energy_above_hull_meV_per_atom": 104, "magnetic_order": "none"}, "notes_on_the_results": {"notes": ["The electrons are so heavy that they may hop rather than move in bands, which the calculation assumes.", "The bands are r²SCAN's, corrected by a fit to HSE06's own levels at 37 k-points. Near the edges the fit misses a point that is left out of it by about 1 meV, on average.", "The bands have a gap of 4.30 eV, against a gap of 3.50 eV in r²SCAN with spin–orbit coupling.", "Within 0.3 eV of their bottom, the conduction bands have minima at the zone-boundary point k = (0, 0.5, 0) (one valley). Here k is in the reciprocal axes of the conventional cell. Valleys with a barrier of under 15 meV between them count as one.", "The remaining notes are on the crystal's structure and ground state.", "Its volume ends 6% smaller than in the measured structure from which it began. The calculation leaves out thermal and zero-point expansion."]}, "run_times": {"this_property": ["r²SCAN single point, 2 runs (34 atoms): 7 s (48 k-points) and 11 s (120 k-points) on 16 vCPUs (AMD EPYC).", "r²SCAN single point with band energies, 2 runs (34 atoms, 48 k-points): 12 s (bands at 67 k-points) and 17 s (bands at 155 k-points) on 16 vCPUs (AMD EPYC).", "r²SCAN+SOC single point with band energies, 3 runs (34 atoms, 48 k-points): from 49 s (bands at 7 k-points) to 92 s (bands at 40 k-points) on 16 vCPUs (Intel Xeon), summing to 3.2 min.", "Gaussian-process model of a hybrid's correction to the bands, 3 runs: 1 to 2 s each on 4 vCPUs (Intel Xeon), summing to 4 s.", "HSE06+SOC single point with band energies, 2 runs (34 atoms, 12 k-points, light settings): 52 s (bands at 12 k-points) and 63 s (bands at 18 k-points) on 16 vCPUs (AMD EPYC).", "BoltzTraP2, band interpolation and Boltzmann transport (34 atoms, 4 bands, 62 irreducible k-points): 3 s on 4 vCPUs (Intel Xeon).", "BoltzTraP2, band interpolation and search for valleys (34 atoms, 4 bands, 62 irreducible k-points): 2 s on 4 vCPUs (Intel Xeon).", "Together these used 95 vCPU-minutes."]}}